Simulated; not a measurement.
{"formula": "Al(SO4)(OH)", "space_group": "C2/c", "property": "effective masses", "method": {"name": "r²SCAN without spin–orbit coupling or phonons, as the bare bands' conductivity masses, averaged over each edge's carriers at 300 K", "program": "The DFT code and BoltzTraP2 26.3.1", "known_error": "In our tests against HSE06 with spin–orbit coupling, r²SCAN's mean masses were 8% off for the electrons of 12 semiconductors and 13% off for the holes of nine, which were mostly too light."}, "notes": ["A carrier's mass is the harmonic mean over directions.", "The distance to the next band is the least at one k-point, among the states within 0.1 eV of the edge.", "Coordinates of k are in the reciprocal axes of the conventional cell.", "The remaining notes are on the crystal's structure and ground state.", "The gap in r²SCAN is typically 20 to 30% too narrow, by our tests."], "values": {"electron_mass_mₑ": 0.5, "electron_masses_by_direction_mₑ": {"along b": 0.49, "at 14° from c": 0.5, "at 14° from the normal to the bc plane": 0.51}, "electron_density_of_states_mass_mₑ": 0.49, "effective_density_of_conduction_states_at_300_K_per_cm3": 8.7e+18, "conduction_bottom_at": "Γ", "distance_to_the_next_conduction_band_eV": 1.53, "hole_mass_mₑ": 2.8, "hole_masses_by_direction_mₑ": {"at 9° from the normal to the bc plane": 1.5, "at 9° from c": 4.4, "along b": 5.2}, "hole_density_of_states_mass_mₑ": 6.1, "effective_density_of_valence_states_at_300_K_per_cm3": 3.7e+20, "valence_top_at": "zone-boundary point k = (0.5, 0.5, 0)", "distance_to_the_next_valence_band_eV": 0.25}, "structure": {"cell": {"a": 7.116, "b": 7.056, "c": 7.016, "beta": 119.27}, "sites": [["Al", "4a", 0, 0, 0], ["H", "4e", 0, 0.2222, 0.25], ["S", "4e", 0, 0.6234, 0.25], ["O", "4e", 0, 0.0853, 0.25], ["O", "8f", 0.0021, 0.2562, 0.5791], ["O", "8f", 0.1881, 0.502, 0.8457]], "relaxed_in": "r²SCAN", "starting_structure": "a calculated one from the Materials Project"}, "ground_state": {"method": "r²SCAN", "program": "dft", "energy_above_hull_meV_per_atom": 0, "magnetic_order": "none"}, "run_times": {"this_property": ["r²SCAN single point with band energies, 5 runs (16 atoms, 64 k-points): from 7 s (bands at 106 k-points) to 11 s (bands at 320 k-points) on 16 vCPUs (AMD EPYC), summing to 48 s.", "BoltzTraP2, band interpolation and Boltzmann transport (16 atoms, 4 bands, 616 irreducible k-points): 10 s on 4 vCPUs (Intel Xeon).", "Together these used 13 vCPU-minutes."]}}